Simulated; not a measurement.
{"material": "amorphous Ga₅₂Zn₄₈ oxide", "family": "amorphous oxide semiconductors", "design": {"base": "Ga", "second": "Zn", "second_percent": 48, "third": null, "third_percent": 0, "fourth": null, "fourth_percent": 0}, "nominal_atomic_percent": {"Ga": 23.01, "O": 55.75, "Zn": 21.24}, "method": "One cell of this glass, which learned potentials quenched from the melt and DFT then relaxed. One cell's values scatter about the glass's. Springs kept the hot anions from pairing. So fast a quench leaves more disorder than a real glass has, and the composition may really crystallise or unmix. VASP then calculated the cells in r²SCAN+rVV10 at one k-point, without spin. A cell counts as relaxed if no force is over 0.15 eV/Å. A learned potential proposes how the ions follow a strain or a field, and directions in which it slides are pinned. That can leave one cell's modulus a fifth too high. The moduli are Voigt's averages, an upper bound. Neighbours are counted within 1.32 times the cation's usual distance to its three nearest anions, and their means are over the cations. The mean bond length averages each kind of bond's median. The formation energy is from the elements' crystals and molecules, whose runs had their own cutoff and k-meshes, with no correction. The electrons' responses are plain r²SCAN's. ε∞ is from our DFT code, by perturbation theory on a 3×3×3 mesh, with the cells as VASP had relaxed them. The ions' part of κ is VASP's, with Born charges from a finite field at one k-point. The spectrum is VASP's, of independent electrons on a 3×3×3 mesh, with the empty bands raised by HSE06's shift. Tauc's line is fitted where α is 30,000 to 200,000 per cm, and no gap is given where it ends well below the cells' lowest transitions. The index is at 633 nm, from our DFT code's ε∞, with that spectrum's dispersion.", "check_against_measurements": {"summary": "Against measurements on dense films and bulk glasses of oxides and oxynitrides, this method's mean error, and its root-mean-square error in a change, were: density 1% low and 5% (45 cases); Young's modulus 18% low and 21% (29 cases); index 1% high and 3% (34 cases); dielectric constant κ 3% low and 37% (76 cases); Tauc gap 13% low and 23% (31 cases, and 1 with no value). Over amorphous materials of all sorts, they were 1% high and 2% for 50 bond lengths, and 1% high and 13% for 53 coordination numbers. No formation energy or thermal conductivity was compared. Those cases had ε∞ from VASP's finite field at one k-point, so the index and κ with our DFT code's ε∞ haven't been compared with measurements.", "properties": {"density": {"bar": "met", "least_change_taken_as_resolved": "12%"}, "Young's modulus": {"bar": "missed, with an error in a change of 21% (23% among films), against a bar of 11% and 64% for predicting no change", "least_change_taken_as_resolved": "26%"}, "refractive index": {"bar": "missed, with an error in a change of 4.1% among films, against a bar of 3.5% and 19% for predicting no change", "least_change_taken_as_resolved": "7%"}, "dielectric constant κ": {"bar": "missed, with an error in a change of 37% (45% among films), against a bar of 15% and 90% for predicting no change", "least_change_taken_as_resolved": "57%"}, "mean bond length": {"bar": "missed, with an error in a change of 2.7% among films, against a bar of 2% and 22% for predicting no change", "least_change_taken_as_resolved": "4%"}, "mean coordination number": {"bar": "missed, with an error in a change of 13% (15% among films), against a bar of 10% and 69% for predicting no change", "least_change_taken_as_resolved": "17%"}}}, "atoms_in_the_cell": {"Ga": 22, "O": 54, "Zn": 21}, "density_g_per_cm3": 5.09, "youngs_modulus_gpa": 94.923, "mean_coordination": 4.326, "mean_bond_length_angstrom": 1.921, "formation_energy_ev_per_atom": -1.803, "static_dielectric_constant": 10.316, "refractive_index": 1.932, "bulk_modulus_gpa": 96.814, "shear_modulus_gpa": 35.509, "electronic_dielectric_constant": 3.6, "hse06_gap_between_levels_at_gamma_ev": 3.06, "failures": [], "structure_from_the_learned_potential": {"cubic_cell_side_angstrom": 10.732, "positions_angstrom": {"Ga": [[8.185, 8.307, 8.944], [0.151, 4.68, 8.496], [8.741, 2.715, 10.546], [10.174, 6.578, 3.514], [4.725, 1.226, 5.81], [6.255, 2.975, 8.101], [1.679, 8.965, 1.583], [8.435, 8.113, 5.49], [0.857, 5.847, 0.445], [8.637, 5.89, 0.313], [1.344, 4.533, 3.353], [3.955, 3.105, 3.13], [10.249, 5.021, 5.945], [10.516, 10.132, 7.246], [6.465, 4.424, 1.93], [0.064, 9.482, 4.088], [5.114, 2.18, 0.223], [5.316, 9.964, 9.379], [2.697, 0.89, 8.177], [2.455, 6.491, 7.049], [10.369, 0.704, 1.751], [6.1, 9.532, 4.484]], "O": [[4.996, 3.206, 9.436], [10.23, 0.428, 3.592], [1.277, 6.337, 3.861], [3.862, 2.124, 1.586], [10.212, 9.047, 5.774], [10.248, 6.095, 9.839], [1.803, 4.711, 1.593], [5.731, 0.474, 10.673], [4.346, 7.478, 2.655], [7.153, 4.804, 3.631], [7.758, 2.415, 9.021], [0.927, 1.907, 1.432], [5.067, 8.491, 10.456], [3.15, 7.637, 5.831], [6.927, 6.128, 1.322], [5.172, 2.292, 4.303], [4.029, 10.291, 8.194], [9.372, 0.858, 6.89], [1.935, 7.347, 0.72], [10.354, 4.338, 4.024], [4.693, 4.686, 2.514], [0.578, 6.157, 7.173], [9.494, 8.343, 3.364], [6.199, 1.571, 6.875], [1.714, 9.097, 3.428], [1.649, 4.711, 9.698], [2.543, 3.495, 4.226], [0.084, 9.739, 1.126], [10.005, 6.44, 1.607], [7.91, 7.613, 7.215], [9.251, 6.389, 5.103], [9.922, 9.07, 8.648], [4.61, 10.186, 5.369], [3.304, 4.914, 7.252], [8.833, 1.13, 0.793], [9.15, 4.574, 7.434], [2.287, 7.738, 8.447], [1.559, 10.493, 7.237], [3.112, 9.877, 0.967], [8.717, 4.115, 1.024], [6.428, 4.326, 6.864], [7.614, 6.419, 9.496], [2.502, 1.665, 9.768], [6.081, 10.246, 2.767], [6.503, 2.689, 1.371], [8.081, 8.697, 0.108], [4.206, 5.921, 10.398], [10.284, 3.052, 9.506], [7.07, 9.862, 8.735], [6.749, 7.821, 4.563], [7.912, 2.255, 4.034], [0.554, 3.585, 6.802], [3.338, 1.909, 6.764], [7.671, 10.058, 5.393]], "Zn": [[4.815, 9.237, 1.66], [9.451, 2.594, 7.705], [3.204, 9.304, 6.701], [2.524, 0.918, 0.888], [5.949, 6.742, 10.45], [6.528, 1.383, 2.9], [9.347, 8.485, 1.443], [8.879, 0.857, 4.903], [2.865, 7.573, 3.968], [7.461, 0.149, 7.181], [3.314, 7.702, 10.012], [3.552, 5.941, 1.526], [1.239, 2.958, 10.558], [7.609, 10.57, 0.061], [6.082, 6.616, 3.294], [2.407, 3.503, 6.238], [0.365, 7.587, 8.621], [7.575, 5.742, 7.517], [6.663, 3.574, 5.095], [8.806, 3.72, 3.085], [3.588, 4.573, 9.132]]}}, "structure_relaxed_by_dft": {"cubic_cell_side_angstrom": 10.715, "positions_angstrom": {"Ga": [[8.169, 8.287, 8.941], [0.143, 4.665, 8.478], [8.722, 2.703, 10.544], [10.173, 6.574, 3.51], [4.722, 1.219, 5.794], [6.25, 2.969, 8.077], [1.682, 8.954, 1.578], [8.425, 8.095, 5.465], [0.85, 5.85, 0.434], [8.622, 5.89, 0.31], [1.335, 4.496, 3.335], [3.96, 3.107, 3.138], [10.224, 4.993, 5.928], [10.496, 10.123, 7.257], [6.457, 4.423, 1.919], [0.086, 9.472, 4.115], [5.086, 2.176, 0.211], [5.304, 9.945, 9.361], [2.699, 0.906, 8.18], [2.445, 6.486, 7.024], [10.343, 0.708, 1.774], [6.086, 9.507, 4.464]], "O": [[4.985, 3.206, 9.406], [10.241, 0.439, 3.616], [1.293, 6.31, 3.848], [3.84, 2.148, 1.58], [10.216, 9.014, 5.796], [10.218, 6.096, 9.814], [1.784, 4.682, 1.57], [5.707, 0.465, 10.669], [4.353, 7.478, 2.631], [7.152, 4.794, 3.619], [7.74, 2.392, 9.018], [0.916, 1.928, 1.454], [5.053, 8.467, 10.429], [3.156, 7.631, 5.811], [6.92, 6.131, 1.318], [5.179, 2.281, 4.288], [4.027, 10.287, 8.166], [9.346, 0.854, 6.886], [1.945, 7.33, 0.726], [10.336, 4.306, 4.026], [4.686, 4.701, 2.524], [0.569, 6.144, 7.149], [9.477, 8.346, 3.389], [6.21, 1.566, 6.844], [1.726, 9.076, 3.428], [1.648, 4.725, 9.673], [2.535, 3.473, 4.227], [0.079, 9.729, 1.126], [9.993, 6.449, 1.606], [7.905, 7.61, 7.199], [9.233, 6.367, 5.089], [9.904, 9.065, 8.666], [4.59, 10.162, 5.346], [3.304, 4.909, 7.223], [8.798, 1.124, 0.824], [9.121, 4.554, 7.424], [2.274, 7.743, 8.421], [1.557, 10.495, 7.235], [3.112, 9.872, 0.955], [8.713, 4.116, 1.028], [6.414, 4.324, 6.84], [7.592, 6.401, 9.47], [2.523, 1.695, 9.778], [6.093, 10.229, 2.745], [6.495, 2.691, 1.344], [8.053, 8.673, 0.129], [4.194, 5.901, 10.376], [10.273, 3.044, 9.507], [7.064, 9.847, 8.731], [6.729, 7.791, 4.556], [7.907, 2.249, 4.019], [0.553, 3.562, 6.803], [3.35, 1.921, 6.765], [7.663, 10.033, 5.376]], "Zn": [[4.826, 9.232, 1.636], [9.422, 2.578, 7.707], [3.183, 9.299, 6.684], [2.505, 0.923, 0.916], [5.933, 6.722, 10.427], [6.53, 1.382, 2.872], [9.318, 8.483, 1.468], [8.863, 0.857, 4.899], [2.887, 7.554, 3.95], [7.447, 0.13, 7.167], [3.304, 7.685, 9.982], [3.536, 5.937, 1.516], [1.252, 2.986, 10.574], [7.582, 10.547, 0.076], [6.072, 6.59, 3.283], [2.4, 3.491, 6.224], [0.348, 7.571, 8.586], [7.556, 5.741, 7.486], [6.666, 3.559, 5.085], [8.799, 3.707, 3.067], [3.577, 4.556, 9.104]]}}, "run_times": ["r²SCAN response to a field in our DFT code, 4 runs (97 to 104 atoms): 24 to 28 s each on one H100."]}